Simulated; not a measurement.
{"material": "monolayer PdSe₂ on ZrC(100)", "family": "contacts to monolayer semiconductors", "design": {"channel": "PdSe2", "contact": "ZrC", "face": null}, "system": "monolayer PdSe₂ on ZrC(100)", "channel": "PdSe₂", "contact": "ZrC", "contact_structure": "rock salt", "contact_face": "(100)", "method": "One unstrained sheet on a slab of the contact, relaxed in r²SCAN+rVV10 by our DFT code, with 0.1 eV of Gaussian smearing, from a structure that the learned potential PET-MAD had chosen and relaxed. The free sheet's HSE06 band edges, with spin–orbit shifts from r²SCAN in VASP, are placed by the electrostatic potential at the sheet's innermost atoms. The values are the cells' weighted mean.", "check_against_measurements": {"summary": "Against published spectra of 18 monolayers on clean conductors (such as those of Bruix et al.), hole barriers were 0.20 eV off (root mean square, and 0.64 at worst), and the change from one channel to another 0.13 eV off, while three monolayer transistors' electron barriers (Xing et al. and Liu et al.) were 0.16 to 0.63 eV under the calculated ones. The change from one contact to another is much less sure: in those spectra it was 0.23 eV off, no better than predicting no change (0.20), and in devices, mostly of thicker flakes that were calculated as one sheet, it was 0.34 eV off against 0.42, a gain that rests on one laboratory's series, with only 5 of 14 large calculated changes measured at half their size or more. One more measured contact gave no result, as its relaxation didn't settle. A later comparison, with one spectrum each of MoSSe, WSSe, PtTe₂, phosphorene, arsenene and PbI₂ (such as that of Sakano et al.), was worse: their hole barriers were 0.38 eV off (0.73 for phosphorene), and a change of channel 0.41 eV, against 0.73 for predicting none. Beyond those, only the dichalcogenides of Mo and W, PtSe₂, InSe and GaSe were compared. The other properties, the metallic compounds and most of the other contacts weren't.", "properties": {"electron barrier": {"bar": "missed, with an error of 0.23 eV in a change of contact in spectra, against 0.20 for predicting no change, though it met the bar in devices and, over all the spectra, for a change of channel", "least_change_taken_as_resolved": "0.45 eV"}, "hole barrier": {"bar": "missed, with an error of 0.23 eV in a change of contact in spectra, against 0.20 for predicting no change, though it met the bar in devices and, over all the spectra, for a change of channel", "least_change_taken_as_resolved": "0.45 eV"}}, "failed": {"a barrier's change between two contacts, against spectra": "an error in a change of 0.23 eV, against a bar of 0.40 and 0.20 for predicting no change, though it beat that against devices"}}, "limits": "This is an ideal, clean and static contact to an undoped sheet, unlike a metal that is evaporated straight onto one. The free sheet's edges are moved rigidly, which leaves out the contact's screening of the gap and the mixing of their states. Barriers read from transistors can be far lower. Only pure Fe, Co and Ni have spin, and no charge density wave is looked for, though a contact's free top layer can relax into one. The sheet can shift one thin slab's work function by up to about 0.3 eV.", "caution": "Some of these results are doubtful; see the notes after them.", "definitions": "The electron barrier is the sheet's conduction edge less the Fermi level, and the hole barrier the Fermi level less its valence edge. The spacing is between the two facing planes of atoms. The work of separation parts the two without letting either relax.", "free_sheet": {"structure": "pentagonal", "lattice_A": [5.642, 5.847], "ionisation_energy_eV": 5.971, "electron_affinity_eV": 3.726}, "values": {"electron_barrier_eV": 0.956, "hole_barrier_eV": 1.289, "work_function_of_slab_underside_eV": 3.996, "vacuum_level_change_on_adding_sheet_eV": 0.969, "rigid_work_of_separation_J_per_m2": 1.104, "spacing_between_outer_planes_A": 2.622}, "cells": [{"contact_thickness": "4 planes", "contact_strains": [0.0326, -0.0373], "area_A2": 197.9, "weight": 0.5, "values": {"electron_barrier_eV": 0.906, "hole_barrier_eV": 1.339, "work_function_of_slab_underside_eV": 3.943, "vacuum_level_change_on_adding_sheet_eV": 0.972, "rigid_work_of_separation_J_per_m2": 1.121, "spacing_between_outer_planes_A": 2.619}, "largest_force_eV_per_A": 0.028, "structure_from_learned_potential": {"cell_A": [[0.0, 11.693, 0.0], [-16.925, 0.0, 0.0], [0.0, 0.0, 25.638]], "symbols": ["Se", "Se", "Pd", "Pd", "Se", "Se", "Se", "Se", "Pd", "Pd", "Se", "Se", "Se", "Se", "Pd", "Pd", "Se", "Se", "Se", "Se", "Pd", "Pd", "Se", "Se", "Se", "Se", "Pd", "Pd", "Se", "Se", "Se", "Se", "Pd", "Pd", "Se", "Se", "Zr", "Zr", "Zr", "Zr", "Zr", "Zr", "Zr", "Zr", "Zr", "Zr", "Zr", "Zr", "Zr", "Zr", "Zr", "Zr", "Zr", "Zr", "C", "C", "C", "C", "C", "C", "C", "C", "C", "C", "C", "C", "C", "C", "C", "C", "C", "C", "Zr", "Zr", "Zr", "Zr", "Zr", "Zr", "Zr", "Zr", "Zr", "Zr", "Zr", "Zr", "Zr", "Zr", "Zr", "Zr", "Zr", "Zr", "C", "C", "C", "C", "C", "C", "C", "C", "C", "C", "C", "C", "C", "C", "C", "C", "C", "C", "Zr", "Zr", "Zr", "Zr", "Zr", "Zr", "Zr", "Zr", "Zr", "Zr", "Zr", "Zr", "Zr", "Zr", "Zr", "Zr", "Zr", "Zr", "C", "C", "C", "C", "C", "C", "C", "C", "C", "C", "C", "C", "C", "C", "C", "C", "C", "C", "Zr", "Zr", "Zr", "Zr", "Zr", "Zr", "Zr", "Zr", "Zr", "Zr", "Zr", "Zr", "Zr", "Zr", "Zr", "Zr", "Zr", "Zr", "C", "C", "C", "C", "C", "C", "C", "C", "C", "C", "C", "C", "C", "C", "C", "C", "C", "C"], "positions_A": [[-11.433, 1.368, 17.872], [-9.723, 4.232, 18.333], [-9.142, 2.075, 17.345], [-6.21, 5.004, 17.848], [-8.38, 5.7, 17.009], [-6.89, 2.867, 16.92], [-11.203, 7.298, 18.577], [-9.939, 10.152, 17.923], [-9.129, 7.926, 17.459], [-6.209, 10.78, 17.45], [-8.392, 11.51, 16.657], [-6.755, 8.455, 16.824], [-5.661, 1.296, 18.252], [-4.013, 4.167, 18.508], [-3.518, 2.032, 17.394], [-0.59, 5.07, 17.471], [-2.939, 5.674, 16.977], [-1.335, 2.834, 16.813], [-5.659, 7.263, 18.638], [-3.983, 10.222, 18.374], [-3.468, 7.908, 17.768], [-0.634, 10.798, 17.225], [-2.932, 11.425, 16.444], [-1.267, 8.456, 16.84], [0.13, 1.266, 17.946], [1.637, 4.318, 17.964], [2.152, 2.188, 16.89], [5.085, 5.139, 17.585], [2.98, 5.999, 16.846], [4.429, 3.038, 16.517], [0.094, 7.256, 18.395], [1.333, 10.206, 18.575], [2.165, 8.154, 17.497], [4.892, 10.921, 16.841], [2.59, 11.57, 15.945], [4.348, 8.658, 15.962], [-2.856, 9.737, 14.003], [-0.961, 7.145, 14.035], [-7.513, 10.411, 14.021], [-5.661, 7.796, 14.052], [-3.762, 5.205, 14.048], [-1.876, 2.613, 14.032], [-0.071, 0.005, 14.004], [-12.1, 11.112, 13.982], [-10.281, 8.432, 14.023], [-8.476, 5.82, 14.047], [-6.56, 3.241, 14.035], [-4.706, 0.647, 14.017], [-15.151, 9.02, 14.011], [-13.193, 6.407, 14.033], [-11.253, 3.886, 14.021], [-9.376, 1.302, 14.005], [-16.013, 4.539, 13.997], [-14.07, 2.019, 13.989], [-16.417, 2.27, 13.976], [-14.543, 11.378, 14.018], [-4.221, 2.924, 14.012], [-2.303, 0.358, 13.966], [-0.452, 9.443, 13.958], [-15.546, 6.83, 13.982], [-13.634, 4.222, 13.954], [-8.934, 3.558, 14.001], [-7.016, 0.974, 13.973], [-5.182, 10.07, 13.972], [-3.3, 7.49, 14.001], [-1.394, 4.885, 13.98], [-11.692, 1.596, 13.935], [-9.9, 10.696, 13.944], [-8.024, 8.133, 13.988], [-6.1, 5.527, 14.012], [-12.749, 8.784, 14.001], [-10.819, 6.156, 13.996], [-2.351, 0.325, 11.69], [-0.47, 9.419, 11.69], [-7.052, 0.974, 11.69], [-5.171, 10.069, 11.69], [-3.291, 7.471, 11.69], [-1.41, 4.872, 11.69], [-16.454, 2.274, 11.69], [-11.753, 1.624, 11.69], [-9.873, 10.719, 11.69], [-7.992, 8.12, 11.69], [-6.112, 5.522, 11.69], [-4.231, 2.923, 11.69], [-14.574, 11.368, 11.69], [-12.694, 8.77, 11.69], [-10.813, 6.171, 11.69], [-8.932, 3.573, 11.69], [-15.514, 6.821, 11.69], [-13.634, 4.222, 11.69], [-15.984, 4.547, 11.722], [-14.104, 1.949, 11.722], [-3.761, 5.197, 11.722], [-1.88, 2.598, 11.722], [-16.925, 0.0, 11.722], [-15.044, 9.095, 11.722], [-13.164, 6.496, 11.722], [-8.462, 5.847, 11.722], [-6.582, 3.248, 11.722], [-4.701, 0.65, 11.722], [-2.821, 9.744, 11.722], [-0.94, 7.146, 11.722], [-11.283, 3.898, 11.722], [-9.403, 1.299, 11.722], [-7.522, 10.394, 11.722], [-5.642, 7.795, 11.722], [-12.223, 11.044, 11.722], [-10.343, 8.445, 11.722], [-1.88, 2.598, 9.369], [-16.925, 0.0, 9.369], [-6.582, 3.248, 9.369], [-4.701, 0.65, 9.369], [-2.821, 9.744, 9.369], [-0.94, 7.146, 9.369], [-15.984, 4.547, 9.369], [-11.283, 3.898, 9.369], [-9.403, 1.299, 9.369], [-7.522, 10.394, 9.369], [-5.642, 7.795, 9.369], [-3.761, 5.197, 9.369], [-14.104, 1.949, 9.369], [-12.223, 11.044, 9.369], [-10.343, 8.445, 9.369], [-8.462, 5.847, 9.369], [-15.044, 9.095, 9.369], [-13.164, 6.496, 9.369], [-15.514, 6.821, 9.328], [-13.634, 4.222, 9.328], [-3.291, 7.471, 9.328], [-1.41, 4.872, 9.328], [-16.454, 2.274, 9.328], [-14.574, 11.368, 9.328], [-12.694, 8.77, 9.328], [-7.992, 8.12, 9.328], [-6.112, 5.522, 9.328], [-4.231, 2.923, 9.328], [-2.351, 0.325, 9.328], [-0.47, 9.419, 9.328], [-10.813, 6.171, 9.328], [-8.932, 3.573, 9.328], [-7.052, 0.974, 9.328], [-5.171, 10.069, 9.328], [-11.753, 1.624, 9.328], [-9.873, 10.719, 9.328], [-1.41, 4.872, 7.07], [-16.454, 2.274, 7.07], [-6.112, 5.522, 7.07], [-4.231, 2.923, 7.07], [-2.351, 0.325, 7.07], [-0.47, 9.419, 7.07], [-15.514, 6.821, 7.07], [-10.813, 6.171, 7.07], [-8.932, 3.573, 7.07], [-7.052, 0.974, 7.07], [-5.171, 10.069, 7.07], [-3.291, 7.471, 7.07], [-13.634, 4.222, 7.07], [-11.753, 1.624, 7.07], [-9.873, 10.719, 7.07], [-7.992, 8.12, 7.07], [-14.574, 11.368, 7.07], [-12.694, 8.77, 7.07], [-15.044, 9.095, 7.0], [-13.164, 6.496, 7.0], [-2.821, 9.744, 7.0], [-0.94, 7.146, 7.0], [-15.984, 4.547, 7.0], [-14.104, 1.949, 7.0], [-12.223, 11.044, 7.0], [-7.522, 10.394, 7.0], [-5.642, 7.795, 7.0], [-3.761, 5.197, 7.0], [-1.88, 2.598, 7.0], [0.0, 0.0, 7.0], [-10.343, 8.445, 7.0], [-8.462, 5.847, 7.0], [-6.582, 3.248, 7.0], [-4.701, 0.65, 7.0], [-11.283, 3.898, 7.0], [-9.403, 1.299, 7.0]]}, "structure_after_dft": {"cell_A": [[0.0, 11.693, 0.0], [-16.925, 0.0, 0.0], [0.0, 0.0, 25.638]], "symbols": ["Se", "Se", "Pd", "Pd", "Se", "Se", "Se", "Se", "Pd", "Pd", "Se", "Se", "Se", "Se", "Pd", "Pd", "Se", "Se", "Se", "Se", "Pd", "Pd", "Se", "Se", "Se", "Se", "Pd", "Pd", "Se", "Se", "Se", "Se", "Pd", "Pd", "Se", "Se", "Zr", "Zr", "Zr", "Zr", "Zr", "Zr", "Zr", "Zr", "Zr", "Zr", "Zr", "Zr", "Zr", "Zr", "Zr", "Zr", "Zr", "Zr", "C", "C", "C", "C", "C", "C", "C", "C", "C", "C", "C", "C", "C", "C", "C", "C", "C", "C", "Zr", "Zr", "Zr", "Zr", "Zr", "Zr", "Zr", "Zr", "Zr", "Zr", "Zr", "Zr", "Zr", "Zr", "Zr", "Zr", "Zr", "Zr", "C", "C", "C", "C", "C", "C", "C", "C", "C", "C", "C", "C", "C", "C", "C", "C", "C", "C", "Zr", "Zr", "Zr", "Zr", "Zr", "Zr", "Zr", "Zr", "Zr", "Zr", "Zr", "Zr", "Zr", "Zr", "Zr", "Zr", "Zr", "Zr", "C", "C", "C", "C", "C", "C", "C", "C", "C", "C", "C", "C", "C", "C", "C", "C", "C", "C", "Zr", "Zr", "Zr", "Zr", "Zr", "Zr", "Zr", "Zr", "Zr", "Zr", "Zr", "Zr", "Zr", "Zr", "Zr", "Zr", "Zr", "Zr", "C", "C", "C", "C", "C", "C", "C", "C", "C", "C", "C", "C", "C", "C", "C", "C", "C", "C"], "positions_A": [[-11.448, 1.345, 17.905], [-9.757, 4.208, 18.317], [-9.164, 2.048, 17.352], [-6.224, 4.968, 17.811], [-8.401, 5.667, 16.997], [-6.918, 2.834, 16.901], [-11.207, 7.249, 18.552], [-9.922, 10.101, 17.981], [-9.121, 7.897, 17.461], [-6.246, 10.758, 17.38], [-8.449, 11.496, 16.645], [-6.79, 8.438, 16.779], [-5.667, 1.257, 18.198], [-4.031, 4.131, 18.483], [-3.522, 2.015, 17.363], [-0.601, 5.039, 17.444], [-2.944, 5.633, 16.928], [-1.322, 2.811, 16.781], [-5.659, 7.214, 18.582], [-4.049, 10.15, 18.3], [-3.505, 7.867, 17.659], [-0.699, 10.776, 17.12], [-2.964, 11.456, 16.376], [-1.298, 8.418, 16.753], [0.123, 1.209, 17.902], [1.601, 4.285, 18.021], [2.148, 2.181, 16.871], [5.054, 5.1, 17.574], [2.925, 5.945, 16.894], [4.423, 3.008, 16.519], [0.013, 7.216, 18.405], [1.198, 10.149, 18.506], [2.073, 8.107, 17.495], [4.914, 10.883, 16.856], [2.621, 11.563, 15.989], [4.347, 8.644, 15.98], [-2.854, 9.738, 14.005], [-0.946, 7.152, 14.03], [-7.513, 10.408, 14.022], [-5.65, 7.8, 14.043], [-3.77, 5.201, 14.038], [-1.874, 2.615, 14.009], [-0.047, 0.005, 14.015], [-12.131, 11.097, 13.998], [-10.301, 8.439, 14.026], [-8.479, 5.822, 14.031], [-6.563, 3.243, 14.021], [-4.712, 0.645, 14.024], [-15.112, 9.041, 14.016], [-13.184, 6.428, 14.025], [-11.257, 3.889, 14.02], [-9.392, 1.293, 14.02], [-16.003, 4.544, 14.001], [-14.085, 1.998, 14.001], [-16.425, 2.286, 13.988], [-14.557, 11.381, 14.048], [-4.235, 2.926, 14.027], [-2.31, 0.363, 13.99], [-0.458, 9.443, 13.984], [-15.553, 6.834, 14.006], [-13.644, 4.224, 13.97], [-8.943, 3.553, 14.015], [-7.017, 0.971, 13.995], [-5.186, 10.069, 13.986], [-3.318, 7.494, 14.022], [-1.393, 4.893, 14.008], [-11.685, 1.59, 13.944], [-9.905, 10.687, 13.953], [-8.028, 8.131, 14.009], [-6.104, 5.524, 14.036], [-12.74, 8.777, 14.003], [-10.813, 6.138, 14.008], [-2.351, 0.325, 11.702], [-0.47, 9.419, 11.702], [-7.052, 0.974, 11.702], [-5.171, 10.069, 11.702], [-3.291, 7.471, 11.702], [-1.41, 4.872, 11.702], [-16.454, 2.274, 11.702], [-11.753, 1.624, 11.702], [-9.873, 10.719, 11.702], [-7.992, 8.12, 11.702], [-6.112, 5.522, 11.702], [-4.231, 2.923, 11.702], [-14.574, 11.368, 11.702], [-12.694, 8.77, 11.702], [-10.813, 6.171, 11.702], [-8.932, 3.573, 11.702], [-15.514, 6.821, 11.702], [-13.634, 4.222, 11.702], [-15.984, 4.547, 11.719], [-14.104, 1.949, 11.719], [-3.761, 5.197, 11.719], [-1.88, 2.598, 11.719], [-16.925, 0.0, 11.719], [-15.044, 9.095, 11.719], [-13.164, 6.496, 11.719], [-8.462, 5.847, 11.719], [-6.582, 3.248, 11.719], [-4.701, 0.65, 11.719], [-2.821, 9.744, 11.719], [-0.94, 7.146, 11.719], [-11.283, 3.898, 11.719], [-9.403, 1.299, 11.719], [-7.522, 10.394, 11.719], [-5.642, 7.795, 11.719], [-12.223, 11.044, 11.719], [-10.343, 8.445, 11.719], [-1.88, 2.598, 9.373], [-16.925, 0.0, 9.373], [-6.582, 3.248, 9.373], [-4.701, 0.65, 9.373], [-2.821, 9.744, 9.373], [-0.94, 7.146, 9.373], [-15.984, 4.547, 9.373], [-11.283, 3.898, 9.373], [-9.403, 1.299, 9.373], [-7.522, 10.394, 9.373], [-5.642, 7.795, 9.373], [-3.761, 5.197, 9.373], [-14.104, 1.949, 9.373], [-12.223, 11.044, 9.373], [-10.343, 8.445, 9.373], [-8.462, 5.847, 9.373], [-15.044, 9.095, 9.373], [-13.164, 6.496, 9.373], [-15.514, 6.821, 9.339], [-13.634, 4.222, 9.339], [-3.291, 7.471, 9.339], [-1.41, 4.872, 9.339], [-16.454, 2.274, 9.339], [-14.574, 11.368, 9.339], [-12.694, 8.77, 9.339], [-7.992, 8.12, 9.339], [-6.112, 5.522, 9.339], [-4.231, 2.923, 9.339], [-2.351, 0.325, 9.339], [-0.47, 9.419, 9.339], [-10.813, 6.171, 9.339], [-8.932, 3.573, 9.339], [-7.052, 0.974, 9.339], [-5.171, 10.069, 9.339], [-11.753, 1.624, 9.339], [-9.873, 10.719, 9.339], [-1.41, 4.872, 7.085], [-16.454, 2.274, 7.085], [-6.112, 5.522, 7.085], [-4.231, 2.923, 7.085], [-2.351, 0.325, 7.085], [-0.47, 9.419, 7.085], [-15.514, 6.821, 7.085], [-10.813, 6.171, 7.085], [-8.932, 3.573, 7.085], [-7.052, 0.974, 7.085], [-5.171, 10.069, 7.085], [-3.291, 7.471, 7.085], [-13.634, 4.222, 7.085], [-11.753, 1.624, 7.085], [-9.873, 10.719, 7.085], [-7.992, 8.12, 7.085], [-14.574, 11.368, 7.085], [-12.694, 8.77, 7.085], [-15.044, 9.095, 7.033], [-13.164, 6.496, 7.033], [-2.821, 9.744, 7.033], [-0.94, 7.146, 7.033], [-15.984, 4.547, 7.033], [-14.104, 1.949, 7.033], [-12.223, 11.044, 7.033], [-7.522, 10.394, 7.033], [-5.642, 7.795, 7.033], [-3.761, 5.197, 7.033], [-1.88, 2.598, 7.033], [0.0, 0.0, 7.033], [-10.343, 8.445, 7.033], [-8.462, 5.847, 7.033], [-6.582, 3.248, 7.033], [-4.701, 0.65, 7.033], [-11.283, 3.898, 7.033], [-9.403, 1.299, 7.033]]}}, {"contact_thickness": "5 planes", "contact_strains": [0.0326, -0.0373], "area_A2": 197.9, "weight": 0.5, "values": {"electron_barrier_eV": 1.005, "hole_barrier_eV": 1.24, "work_function_of_slab_underside_eV": 4.049, "vacuum_level_change_on_adding_sheet_eV": 0.966, "rigid_work_of_separation_J_per_m2": 1.088, "spacing_between_outer_planes_A": 2.624}, "largest_force_eV_per_A": 0.029, "structure_from_learned_potential": {"cell_A": [[0.0, 11.693, 0.0], [-16.925, 0.0, 0.0], [0.0, 0.0, 28.002]], "symbols": ["Se", "Se", "Pd", "Pd", "Se", "Se", "Se", "Se", "Pd", "Pd", "Se", "Se", "Se", "Se", "Pd", "Pd", "Se", "Se", "Se", "Se", "Pd", "Pd", "Se", "Se", "Se", "Se", "Pd", "Pd", "Se", "Se", "Se", "Se", "Pd", "Pd", "Se", "Se", "Zr", "Zr", "Zr", "Zr", "Zr", "Zr", "Zr", "Zr", "Zr", "Zr", "Zr", "Zr", "Zr", "Zr", "Zr", "Zr", "Zr", "Zr", "C", "C", "C", "C", "C", "C", "C", "C", "C", "C", "C", "C", "C", "C", "C", "C", "C", "C", "Zr", "Zr", "Zr", "Zr", "Zr", "Zr", "Zr", "Zr", "Zr", "Zr", "Zr", "Zr", "Zr", "Zr", "Zr", "Zr", "Zr", "Zr", "C", "C", "C", "C", "C", "C", "C", "C", "C", "C", "C", "C", "C", "C", "C", "C", "C", "C", "Zr", "Zr", "Zr", "Zr", "Zr", "Zr", "Zr", "Zr", "Zr", "Zr", "Zr", "Zr", "Zr", "Zr", "Zr", "Zr", "Zr", "Zr", "C", "C", "C", "C", "C", "C", "C", "C", "C", "C", "C", "C", "C", "C", "C", "C", "C", "C", "Zr", "Zr", "Zr", "Zr", "Zr", "Zr", "Zr", "Zr", "Zr", "Zr", "Zr", "Zr", "Zr", "Zr", "Zr", "Zr", "Zr", "Zr", "C", "C", "C", "C", "C", "C", "C", "C", "C", "C", "C", "C", "C", "C", "C", "C", "C", "C", "Zr", "Zr", "Zr", "Zr", "Zr", "Zr", "Zr", "Zr", "Zr", "Zr", "Zr", "Zr", "Zr", "Zr", "Zr", "Zr", "Zr", "Zr", "C", "C", "C", "C", "C", "C", "C", "C", "C", "C", "C", "C", "C", "C", "C", "C", "C", "C"], "positions_A": [[-13.172, 0.002, 20.61], [-11.525, 2.871, 20.868], [-11.029, 0.738, 19.749], [-8.103, 3.778, 19.832], [-10.453, 4.381, 19.34], [-8.846, 1.542, 19.171], [-13.171, 5.968, 21.002], [-11.495, 8.93, 20.736], [-10.98, 6.615, 20.134], [-8.147, 9.505, 19.59], [-10.443, 10.129, 18.797], [-8.778, 7.163, 19.207], [-7.387, -0.024, 20.308], [-5.876, 3.028, 20.331], [-5.358, 0.897, 19.26], [-2.427, 3.845, 19.958], [-4.529, 4.703, 19.212], [-3.082, 1.745, 18.888], [-7.418, 5.962, 20.762], [-6.182, 8.907, 20.94], [-5.347, 6.857, 19.863], [-2.618, 9.629, 19.207], [-4.919, 10.28, 18.32], [-3.169, 7.367, 18.332], [-2.022, 0.074, 20.242], [-0.309, 2.938, 20.703], [0.269, 0.78, 19.714], [3.202, 3.71, 20.21], [1.031, 4.406, 19.374], [2.519, 1.572, 19.282], [-1.789, 6.004, 20.947], [-0.526, 8.858, 20.294], [0.284, 6.632, 19.829], [3.203, 9.485, 19.813], [1.017, 10.215, 19.024], [2.657, 7.16, 19.19], [-2.7, 9.813, 16.343], [-0.88, 7.133, 16.383], [-7.592, 10.398, 16.364], [-5.748, 7.721, 16.37], [-3.79, 5.108, 16.392], [-1.852, 2.586, 16.381], [0.025, 0.003, 16.364], [-12.229, 11.04, 16.377], [-10.379, 8.436, 16.363], [-8.484, 5.845, 16.394], [-6.611, 3.24, 16.356], [-4.669, 0.718, 16.35], [-15.036, 9.111, 16.381], [-13.183, 6.496, 16.411], [-11.284, 3.905, 16.408], [-9.398, 1.313, 16.391], [-15.999, 4.521, 16.407], [-14.083, 1.942, 16.395], [-16.456, 2.259, 16.369], [-14.539, 11.368, 16.34], [-4.231, 2.923, 16.322], [-2.291, 0.299, 16.302], [-0.499, 9.398, 16.311], [-15.546, 6.834, 16.355], [-13.622, 4.228, 16.379], [-8.915, 3.585, 16.347], [-7.014, 0.969, 16.343], [-5.143, 10.077, 16.396], [-3.346, 7.485, 16.372], [-1.417, 4.858, 16.364], [-11.743, 1.624, 16.38], [-9.826, 10.752, 16.334], [-7.974, 8.144, 16.324], [-6.143, 5.531, 16.349], [-12.704, 8.771, 16.339], [-10.821, 6.19, 16.368], [-2.351, 0.325, 14.052], [-0.47, 9.419, 14.052], [-7.052, 0.974, 14.052], [-5.171, 10.069, 14.052], [-3.291, 7.471, 14.052], [-1.41, 4.872, 14.052], [-16.454, 2.274, 14.052], [-11.753, 1.624, 14.052], [-9.873, 10.719, 14.052], [-7.992, 8.12, 14.052], [-6.112, 5.522, 14.052], [-4.231, 2.923, 14.052], [-14.574, 11.368, 14.052], [-12.694, 8.77, 14.052], [-10.813, 6.171, 14.052], [-8.932, 3.573, 14.052], [-15.514, 6.821, 14.052], [-13.634, 4.222, 14.052], [-15.984, 4.547, 14.086], [-14.104, 1.949, 14.086], [-3.761, 5.197, 14.086], [-1.88, 2.598, 14.086], [-16.925, 0.0, 14.086], [-15.044, 9.095, 14.086], [-13.164, 6.496, 14.086], [-8.462, 5.847, 14.086], [-6.582, 3.248, 14.086], [-4.701, 0.65, 14.086], [-2.821, 9.744, 14.086], [-0.94, 7.146, 14.086], [-11.283, 3.898, 14.086], [-9.403, 1.299, 14.086], [-7.522, 10.394, 14.086], [-5.642, 7.795, 14.086], [-12.223, 11.044, 14.086], [-10.343, 8.445, 14.086], [-1.88, 2.598, 11.708], [-16.925, 0.0, 11.708], [-6.582, 3.248, 11.708], [-4.701, 0.65, 11.708], [-2.821, 9.744, 11.708], [-0.94, 7.146, 11.708], [-15.984, 4.547, 11.708], [-11.283, 3.898, 11.708], [-9.403, 1.299, 11.708], [-7.522, 10.394, 11.708], [-5.642, 7.795, 11.708], [-3.761, 5.197, 11.708], [-14.104, 1.949, 11.708], [-12.223, 11.044, 11.708], [-10.343, 8.445, 11.708], [-8.462, 5.847, 11.708], [-15.044, 9.095, 11.708], [-13.164, 6.496, 11.708], [-15.514, 6.821, 11.701], [-13.634, 4.222, 11.701], [-3.291, 7.471, 11.701], [-1.41, 4.872, 11.701], [-16.454, 2.274, 11.701], [-14.574, 11.368, 11.701], [-12.694, 8.77, 11.701], [-7.992, 8.12, 11.701], [-6.112, 5.522, 11.701], [-4.231, 2.923, 11.701], [-2.351, 0.325, 11.701], [-0.47, 9.419, 11.701], [-10.813, 6.171, 11.701], [-8.932, 3.573, 11.701], [-7.052, 0.974, 11.701], [-5.171, 10.069, 11.701], [-11.753, 1.624, 11.701], [-9.873, 10.719, 11.701], [-1.41, 4.872, 9.374], [-16.454, 2.274, 9.374], [-6.112, 5.522, 9.374], [-4.231, 2.923, 9.374], [-2.351, 0.325, 9.374], [-0.47, 9.419, 9.374], [-15.514, 6.821, 9.374], [-10.813, 6.171, 9.374], [-8.932, 3.573, 9.374], [-7.052, 0.974, 9.374], [-5.171, 10.069, 9.374], [-3.291, 7.471, 9.374], [-13.634, 4.222, 9.374], [-11.753, 1.624, 9.374], [-9.873, 10.719, 9.374], [-7.992, 8.12, 9.374], [-14.574, 11.368, 9.374], [-12.694, 8.77, 9.374], [-15.044, 9.095, 9.338], [-13.164, 6.496, 9.338], [-2.821, 9.744, 9.338], [-0.94, 7.146, 9.338], [-15.984, 4.547, 9.338], [-14.104, 1.949, 9.338], [-12.223, 11.044, 9.338], [-7.522, 10.394, 9.338], [-5.642, 7.795, 9.338], [-3.761, 5.197, 9.338], [-1.88, 2.598, 9.338], [0.0, 0.0, 9.338], [-10.343, 8.445, 9.338], [-8.462, 5.847, 9.338], [-6.582, 3.248, 9.338], [-4.701, 0.65, 9.338], [-11.283, 3.898, 9.338], [-9.403, 1.299, 9.338], [-0.94, 7.146, 7.076], [-15.984, 4.547, 7.076], [-5.642, 7.795, 7.076], [-3.761, 5.197, 7.076], [-1.88, 2.598, 7.076], [-16.925, 0.0, 7.076], [-15.044, 9.095, 7.076], [-10.343, 8.445, 7.076], [-8.462, 5.847, 7.076], [-6.582, 3.248, 7.076], [-4.701, 0.65, 7.076], [-2.821, 9.744, 7.076], [-13.164, 6.496, 7.076], [-11.283, 3.898, 7.076], [-9.403, 1.299, 7.076], [-7.522, 10.394, 7.076], [-14.104, 1.949, 7.076], [-12.223, 11.044, 7.076], [-14.574, 11.368, 7.0], [-12.694, 8.77, 7.0], [-2.351, 0.325, 7.0], [-0.47, 9.419, 7.0], [-15.514, 6.821, 7.0], [-13.634, 4.222, 7.0], [-11.753, 1.624, 7.0], [-7.052, 0.974, 7.0], [-5.171, 10.069, 7.0], [-3.291, 7.471, 7.0], [-1.41, 4.872, 7.0], [-16.454, 2.274, 7.0], [-9.873, 10.719, 7.0], [-7.992, 8.12, 7.0], [-6.112, 5.522, 7.0], [-4.231, 2.923, 7.0], [-10.813, 6.171, 7.0], [-8.932, 3.573, 7.0]]}, "structure_after_dft": {"cell_A": [[0.0, 11.693, 0.0], [-16.925, 0.0, 0.0], [0.0, 0.0, 28.002]], "symbols": ["Se", "Se", "Pd", "Pd", "Se", "Se", "Se", "Se", "Pd", "Pd", "Se", "Se", "Se", "Se", "Pd", "Pd", "Se", "Se", "Se", "Se", "Pd", "Pd", "Se", "Se", "Se", "Se", "Pd", "Pd", "Se", "Se", "Se", "Se", "Pd", "Pd", "Se", "Se", "Zr", "Zr", "Zr", "Zr", "Zr", "Zr", "Zr", "Zr", "Zr", "Zr", "Zr", "Zr", "Zr", "Zr", "Zr", "Zr", "Zr", "Zr", "C", "C", "C", "C", "C", "C", "C", "C", "C", "C", "C", "C", "C", "C", "C", "C", "C", "C", "Zr", "Zr", "Zr", "Zr", "Zr", "Zr", "Zr", "Zr", "Zr", "Zr", "Zr", "Zr", "Zr", "Zr", "Zr", "Zr", "Zr", "Zr", "C", "C", "C", "C", "C", "C", "C", "C", "C", "C", "C", "C", "C", "C", "C", "C", "C", "C", "Zr", "Zr", "Zr", "Zr", "Zr", "Zr", "Zr", "Zr", "Zr", "Zr", "Zr", "Zr", "Zr", "Zr", "Zr", "Zr", "Zr", "Zr", "C", "C", "C", "C", "C", "C", "C", "C", "C", "C", "C", "C", "C", "C", "C", "C", "C", "C", "Zr", "Zr", "Zr", "Zr", "Zr", "Zr", "Zr", "Zr", "Zr", "Zr", "Zr", "Zr", "Zr", "Zr", "Zr", "Zr", "Zr", "Zr", "C", "C", "C", "C", "C", "C", "C", "C", "C", "C", "C", "C", "C", "C", "C", "C", "C", "C", "Zr", "Zr", "Zr", "Zr", "Zr", "Zr", "Zr", "Zr", "Zr", "Zr", "Zr", "Zr", "Zr", "Zr", "Zr", "Zr", "Zr", "Zr", "C", "C", "C", "C", "C", "C", "C", "C", "C", "C", "C", "C", "C", "C", "C", "C", "C", "C"], "positions_A": [[-13.185, -0.037, 20.568], [-11.548, 2.835, 20.847], [-11.04, 0.718, 19.731], [-8.118, 3.74, 19.808], [-10.461, 4.336, 19.29], [-8.843, 1.515, 19.14], [-13.174, 5.916, 20.945], [-11.565, 8.853, 20.669], [-11.018, 6.571, 20.024], [-8.213, 9.478, 19.485], [-10.484, 10.153, 18.752], [-8.81, 7.119, 19.116], [-7.398, -0.082, 20.258], [-5.916, 2.983, 20.385], [-5.365, 0.881, 19.235], [-2.458, 3.8, 19.942], [-4.587, 4.638, 19.258], [-3.091, 1.707, 18.889], [-7.497, 5.918, 20.767], [-6.31, 8.845, 20.86], [-5.436, 6.802, 19.855], [-2.599, 9.587, 19.219], [-4.892, 10.266, 18.362], [-3.155, 7.345, 18.353], [-2.034, 0.044, 20.272], [-0.341, 2.912, 20.681], [0.248, 0.752, 19.713], [3.184, 3.672, 20.172], [1.008, 4.372, 19.356], [2.494, 1.538, 19.262], [-1.798, 5.95, 20.916], [-0.513, 8.807, 20.348], [0.289, 6.602, 19.828], [3.164, 9.463, 19.75], [0.962, 10.198, 19.008], [2.621, 7.146, 19.146], [-2.732, 9.795, 16.356], [-0.902, 7.139, 16.384], [-7.568, 10.4, 16.37], [-5.707, 7.744, 16.371], [-3.783, 5.131, 16.377], [-1.855, 2.59, 16.375], [0.011, -0.006, 16.376], [-12.232, 11.04, 16.38], [-10.374, 8.441, 16.362], [-8.468, 5.854, 16.386], [-6.598, 3.245, 16.354], [-4.683, 0.698, 16.358], [-15.035, 9.109, 16.377], [-13.173, 6.501, 16.399], [-11.29, 3.902, 16.394], [-9.396, 1.315, 16.364], [-16.001, 4.524, 16.385], [-14.086, 1.944, 16.375], [-16.466, 2.252, 16.383], [-14.539, 11.365, 16.361], [-4.245, 2.925, 16.334], [-2.285, 0.292, 16.306], [-0.502, 9.389, 16.316], [-15.55, 6.828, 16.374], [-13.625, 4.224, 16.405], [-8.916, 3.595, 16.375], [-7.025, 0.989, 16.352], [-5.157, 10.081, 16.418], [-3.337, 7.476, 16.37], [-1.409, 4.838, 16.375], [-11.756, 1.628, 16.394], [-9.833, 10.758, 16.351], [-7.983, 8.145, 16.349], [-6.148, 5.535, 16.372], [-12.71, 8.77, 16.352], [-10.839, 6.197, 16.388], [-2.351, 0.325, 14.059], [-0.47, 9.419, 14.059], [-7.052, 0.974, 14.059], [-5.171, 10.069, 14.059], [-3.291, 7.471, 14.059], [-1.41, 4.872, 14.059], [-16.454, 2.274, 14.059], [-11.753, 1.624, 14.059], [-9.873, 10.719, 14.059], [-7.992, 8.12, 14.059], [-6.112, 5.522, 14.059], [-4.231, 2.923, 14.059], [-14.574, 11.368, 14.059], [-12.694, 8.77, 14.059], [-10.813, 6.171, 14.059], [-8.932, 3.573, 14.059], [-15.514, 6.821, 14.059], [-13.634, 4.222, 14.059], [-15.984, 4.547, 14.084], [-14.104, 1.949, 14.084], [-3.761, 5.197, 14.084], [-1.88, 2.598, 14.084], [-16.925, 0.0, 14.084], [-15.044, 9.095, 14.084], [-13.164, 6.496, 14.084], [-8.462, 5.847, 14.084], [-6.582, 3.248, 14.084], [-4.701, 0.65, 14.084], [-2.821, 9.744, 14.084], [-0.94, 7.146, 14.084], [-11.283, 3.898, 14.084], [-9.403, 1.299, 14.084], [-7.522, 10.394, 14.084], [-5.642, 7.795, 14.084], [-12.223, 11.044, 14.084], [-10.343, 8.445, 14.084], [-1.88, 2.598, 11.718], [-16.925, 0.0, 11.718], [-6.582, 3.248, 11.718], [-4.701, 0.65, 11.718], [-2.821, 9.744, 11.718], [-0.94, 7.146, 11.718], [-15.984, 4.547, 11.718], [-11.283, 3.898, 11.718], [-9.403, 1.299, 11.718], [-7.522, 10.394, 11.718], [-5.642, 7.795, 11.718], [-3.761, 5.197, 11.718], [-14.104, 1.949, 11.718], [-12.223, 11.044, 11.718], [-10.343, 8.445, 11.718], [-8.462, 5.847, 11.718], [-15.044, 9.095, 11.718], [-13.164, 6.496, 11.718], [-15.514, 6.821, 11.708], [-13.634, 4.222, 11.708], [-3.291, 7.471, 11.708], [-1.41, 4.872, 11.708], [-16.454, 2.274, 11.708], [-14.574, 11.368, 11.708], [-12.694, 8.77, 11.708], [-7.992, 8.12, 11.708], [-6.112, 5.522, 11.708], [-4.231, 2.923, 11.708], [-2.351, 0.325, 11.708], [-0.47, 9.419, 11.708], [-10.813, 6.171, 11.708], [-8.932, 3.573, 11.708], [-7.052, 0.974, 11.708], [-5.171, 10.069, 11.708], [-11.753, 1.624, 11.708], [-9.873, 10.719, 11.708], [-1.41, 4.872, 9.376], [-16.454, 2.274, 9.376], [-6.112, 5.522, 9.376], [-4.231, 2.923, 9.376], [-2.351, 0.325, 9.376], [-0.47, 9.419, 9.376], [-15.514, 6.821, 9.376], [-10.813, 6.171, 9.376], [-8.932, 3.573, 9.376], [-7.052, 0.974, 9.376], [-5.171, 10.069, 9.376], [-3.291, 7.471, 9.376], [-13.634, 4.222, 9.376], [-11.753, 1.624, 9.376], [-9.873, 10.719, 9.376], [-7.992, 8.12, 9.376], [-14.574, 11.368, 9.376], [-12.694, 8.77, 9.376], [-15.044, 9.095, 9.341], [-13.164, 6.496, 9.341], [-2.821, 9.744, 9.341], [-0.94, 7.146, 9.341], [-15.984, 4.547, 9.341], [-14.104, 1.949, 9.341], [-12.223, 11.044, 9.341], [-7.522, 10.394, 9.341], [-5.642, 7.795, 9.341], [-3.761, 5.197, 9.341], [-1.88, 2.598, 9.341], [0.0, 0.0, 9.341], [-10.343, 8.445, 9.341], [-8.462, 5.847, 9.341], [-6.582, 3.248, 9.341], [-4.701, 0.65, 9.341], [-11.283, 3.898, 9.341], [-9.403, 1.299, 9.341], [-0.94, 7.146, 7.089], [-15.984, 4.547, 7.089], [-5.642, 7.795, 7.089], [-3.761, 5.197, 7.089], [-1.88, 2.598, 7.089], [-16.925, 0.0, 7.089], [-15.044, 9.095, 7.089], [-10.343, 8.445, 7.089], [-8.462, 5.847, 7.089], [-6.582, 3.248, 7.089], [-4.701, 0.65, 7.089], [-2.821, 9.744, 7.089], [-13.164, 6.496, 7.089], [-11.283, 3.898, 7.089], [-9.403, 1.299, 7.089], [-7.522, 10.394, 7.089], [-14.104, 1.949, 7.089], [-12.223, 11.044, 7.089], [-14.574, 11.368, 7.03], [-12.694, 8.77, 7.03], [-2.351, 0.325, 7.03], [-0.47, 9.419, 7.03], [-15.514, 6.821, 7.03], [-13.634, 4.222, 7.03], [-11.753, 1.624, 7.03], [-7.052, 0.974, 7.03], [-5.171, 10.069, 7.03], [-3.291, 7.471, 7.03], [-1.41, 4.872, 7.03], [-16.454, 2.274, 7.03], [-9.873, 10.719, 7.03], [-7.992, 8.12, 7.03], [-6.112, 5.522, 7.03], [-4.231, 2.923, 7.03], [-10.813, 6.171, 7.03], [-8.932, 3.573, 7.03]]}}], "notes_on_the_results": {"notes": ["in the first cell, the atoms of the sheet's lowest plane lie from 1.97 to 2.99 Å over the contact's top plane, and the barriers are means over places that differ by up to 0.30 eV", "in the second cell, the atoms of the sheet's lowest plane lie from 1.98 to 2.99 Å over the contact's top plane, and the barriers are means over places that differ by up to 0.26 eV", "a bond in the sheet has changed by over 10%, so the barriers only say where the free sheet's edges would lie"]}, "run_times": ["starting structure from the learned potential PET-MAD, 2 runs (180 to 216 atoms): 147 to 224 s each on 16 vCPUs (AMD EPYC).", "r²SCAN+rVV10 relaxation in our DFT code, 2 runs (180 to 216 atoms): 1,141 to 1,382 s each on 60 vCPUs (Intel Xeon).", "r²SCAN+rVV10 single point in our DFT code, 2 runs (180 to 216 atoms): 200 to 316 s each on 60 vCPUs (Intel Xeon).", "r²SCAN+rVV10 single points on the whole and its two parts in our DFT code, 2 runs (180 to 216 atoms): 667 to 806 s each on 60 vCPUs (Intel Xeon)."]}